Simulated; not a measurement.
{"material": "amorphous Al₆₃Sr₂₁K₁₆ oxide", "nominal_atomic_percent": {"Al": 28.19, "K": 7.16, "O": 55.26, "Sr": 9.4}, "how_its_cells_were_made": "The learned potential PET-MAD-S 1.6 cooled 6 melts of about 101 atoms (starting temperature 3600 to 3900 K) at 79 to 87 K/ps, with its pressure corrected to DFT's, to 45% of their starting temperature, and then to 300 K in a few ps. VASP, in r²SCAN+rVV10 without spin, then relaxed each glass's atoms and volume at 0 K. Springs kept the hot anions from pairing. So fast a quench leaves more disorder than a real glass has, and the composition may really crystallise or unmix.", "cell": "Number 2 of 6. One cell's values scatter about the glass's.", "atoms_in_the_cell": {"Al": 29, "K": 7, "O": 57, "Sr": 10}, "structure": {"method": "A learned potential's quench, last relaxed in r²SCAN+rVV10 by our DFT code.", "cubic_cell_side_angstrom": 11.456, "positions_angstrom": {"Al": [[0.37, 4.36, 11.25], [7.4, 4.28, 2.78], [6.73, 8.63, 10.61], [4.36, 4.5, 8.24], [3.75, 0.91, 1.05], [0.72, 2.72, 5.65], [8.74, 2.88, 5.53], [10.63, 10.18, 8.47], [9.35, 5.83, 10.05], [7.43, 6.29, 0.51], [4.75, 5.32, 3.31], [7.87, 10.62, 8.0], [4.06, 1.54, 9.49], [3.87, 7.34, 6.51], [9.16, 3.35, 0.49], [1.71, 9.25, 6.75], [2.8, 5.1, 5.49], [8.77, 11.24, 5.58], [5.41, 6.02, 9.88], [6.23, 0.04, 11.38], [2.11, 6.56, 1.58], [1.81, 7.86, 4.08], [1.8, 0.28, 7.47], [8.58, 7.81, 8.59], [7.55, 6.88, 3.78], [8.88, 0.52, 10.33], [6.72, 8.79, 5.86], [1.81, 9.65, 1.54], [3.18, 2.43, 3.85]], "K": [[1.74, 6.68, 9.57], [3.53, 9.44, 9.8], [10.17, 1.58, 2.95], [10.8, 8.46, 11.32], [10.76, 5.54, 6.66], [10.65, 5.02, 3.2], [8.75, 9.77, 2.13]], "O": [[1.72, 5.16, 0.61], [1.03, 6.81, 2.95], [2.45, 9.23, 3.17], [5.68, 4.04, 2.52], [5.97, 6.19, 4.24], [4.45, 2.78, 8.3], [7.89, 5.92, 2.25], [5.65, 1.07, 10.08], [5.43, 0.57, 1.4], [5.59, 7.69, 9.66], [5.05, 8.56, 6.18], [6.92, 7.98, 0.87], [1.53, 1.98, 4.31], [3.8, 5.26, 9.71], [0.78, 1.57, 7.01], [8.4, 7.3, 10.49], [6.04, 5.05, 8.5], [9.87, 10.57, 4.44], [3.54, 4.23, 4.17], [9.51, 10.72, 7.16], [3.21, 2.15, 2.14], [7.72, 9.37, 9.21], [2.08, 8.12, 0.65], [7.76, 3.86, 4.44], [7.82, 7.98, 6.96], [1.41, 4.29, 6.04], [7.97, 11.34, 0.18], [10.84, 3.46, 1.0], [2.91, 6.85, 5.04], [9.13, 2.24, 10.59], [0.28, 10.49, 1.67], [7.13, 10.54, 6.33], [8.19, 1.29, 5.04], [8.96, 6.46, 4.73], [3.26, 1.79, 11.02], [2.43, 10.75, 6.11], [3.94, 5.52, 6.83], [10.25, 8.49, 8.5], [5.98, 5.46, 11.41], [0.82, 8.6, 5.38], [8.2, 3.0, 1.89], [8.98, 6.03, 8.37], [2.68, 8.08, 7.55], [0.62, 3.12, 10.05], [10.48, 3.0, 5.29], [3.8, 6.29, 2.16], [8.47, 3.34, 7.19], [7.31, 8.62, 4.19], [2.91, 10.84, 0.87], [11.0, 5.75, 10.51], [8.02, 0.67, 8.79], [5.63, 9.89, 11.15], [4.42, 1.51, 4.67], [10.46, 11.28, 9.85], [0.85, 10.27, 7.98], [8.51, 4.84, 11.24], [3.19, 0.37, 8.5]], "Sr": [[7.33, 5.46, 6.51], [0.84, 1.15, 11.41], [4.71, 0.07, 6.42], [4.78, 8.72, 1.74], [7.05, 2.92, 9.16], [9.87, 8.42, 5.58], [3.94, 4.09, 0.53], [0.89, 11.0, 4.12], [6.33, 1.7, 3.31], [10.46, 2.43, 8.44]]}}, "density": {"method": "The volume that VASP's r²SCAN+rVV10 gave after the learned potential's quench.", "known_error": "It was 4% from the measured density (root mean square) in 45 oxide glasses and dense films.", "g_per_cm3": 3.14}, "thermal_conductivity": {"method": "Calculated by the harmonic theory of Allen and Feldman, in r²SCAN+rVV10 without spin, by our plane-wave PAW DFT code. That relaxed the cell's atoms again at its volume, to 0.003 eV/Å, and found its force constants by perturbation theory, at 500 eV and Γ. They were interpolated to 4×4×4 wavevectors, with the long-ranged forces of the Born charges. A mode's diffusivity sums its couplings to the others by the heat flux, and we gave that sum's delta function a Gaussian's standard deviation of 1.2 meV, which is four spacings of the lower half of the modes. The modes have Bose–Einstein statistics, and the structure is frozen at every temperature. Anharmonicity, the long free paths of sound waves, any electrons' heat and a film's interfaces are left out.", "known_error": "It usually reads low, and it failed its check on films. For about 55 bulk oxide glasses at room temperature, it gave a median 0.8 of the measured value, and 0.65 to 1.1 for eight in ten. About a quarter of those were measured as diffusivities, which we multiplied by our own heat capacities. For 19 oxide and nitride films the median was 0.8 too, but that range was 0.5 to 1.6, and it predicted the changes between one laboratory's films no better than assuming none. In–Zn and In–Ga–Zn oxides read 0.45 to 0.75, and no oxide of Hf or Zr could be checked. Other temperatures are nearly unchecked, and the cold values can be much lower still, as Si₃N₄'s was at 100 K.", "at_300_k_w_per_m_k": 0.83, "along_x_y_and_z_at_300_k_w_per_m_k": [0.768, 0.931, 0.79], "by_temperature_w_per_m_k": {"100 K": 0.432, "150 K": 0.59, "200 K": 0.698, "250 K": 0.775, "300 K": 0.83, "400 K": 0.901, "500 K": 0.941, "600 K": 0.966}}, "dielectric_response": {"method": "Perturbation theory in r²SCAN+rVV10 by our DFT code, on a shifted 2×2×2 mesh, with the ions' part from the harmonic modes at Γ. One soft mode can dominate that part in a cell.", "known_error": "These weren't themselves checked against measurements. In 356 oxide cells both constants were a median 2% above those of a method in VASP, whose static constant erred by about 25% against measured oxides. That one was 1.6 to 1.8 times too high for five of nine films with much La or Zr, and only 0.4 to 0.6 of the four highest measured constants, those of Nb₂O₅, SrTa₂O₆, LaLuO₃ and a bismuth borate.", "electronic_dielectric_constant": 2.66, "static_dielectric_constant": 9.24, "mean_born_charges_e": {"Al": 2.47, "K": 1.18, "O": -1.82, "Sr": 2.37}}, "run_times": ["r²SCAN+rVV10 relaxation, perturbation theory with a field and Allen–Feldman sums in our DFT code (103 atoms): 477 s on 16 vCPUs (AMD EPYC)."]}